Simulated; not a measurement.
{"formula": "Zn2V2O7", "space_group": "C2/c", "property": "core-level binding energy in X-ray photoemission", "of": {"line": "Zn 2p3/2"}, "method": {"name": "HSE06 without the valence electrons' spin–orbit coupling, with a core electron taken out of one atom in a supercell of 88 atoms, and the valence electrons relaxed (ΔSCF)", "program": "dft", "known_error": "In our tests without moments, this calculation in HSE06 put 15 measured lines of elements past Ti too low by 0.4 to 2.8 eV, so only differences between one element's crystals should be set against measurements."}, "notes": ["The hole leaves the supercell charged. The DFT code adds 0.47 eV for its periodic images, with the electrons' permittivity of 4.1 to 4.3 that it gives in r²SCAN.", "Counted from the valence band's top, an energy tells as much of that top as of the atom's charge, and a spectrum that is counted from the Fermi level would lie higher.", "The energies are the calculation's own, with no measured line to set their scale. In the supercell, the DFT code's search for a lower state of the electrons was off. Satellites, vibrations and surfaces are left out.", "The remaining notes are on the crystal's structure and ground state.", "In our tests on thirteen oxides of pentavalent V, the gap in r²SCAN was from 13% narrower than the measured one to 30% wider, and more often wider."], "structure": {"cell": {"a": 7.466, "b": 8.264, "c": 10.099, "beta": 111.62}, "sites": [["Zn", "8f", 0.1774, 0.0744, 0.4792], ["V", "8f", 0.2439, 0.2546, 0.7937], ["O", "4e", 0, 0.6887, 0.25], ["O", "8f", 0.1108, 0.0962, 0.1048], ["O", "8f", 0.2151, 0.2704, 0.3617], ["O", "8f", 0.2162, 0.4167, 0.1143]], "relaxed_in": "r²SCAN", "starting_structure": "a calculated one from the Materials Project"}, "values": {"binding_energy_from_the_valence_band_top_eV": 1016.0, "counted_from": "the valence band's top"}, "ground_state": {"method": "r²SCAN", "program": "dft", "energy_above_hull_meV_per_atom": 0, "magnetic_order": "none"}, "notes_on_the_results": {"notes": ["The same calculation in plain r²SCAN gives 1022.08 eV. Part of that difference is the core's own, and alike in all of the element's crystals."]}, "run_times": {"this_property": ["HSE06 single point (22 atoms, 16 k-points): 1.7 min on 16 vCPUs (Intel Xeon).", "r²SCAN DFPT permittivity and Born charges with their ground state (22 atoms, 72 k-points): 3.2 min on 16 vCPUs (AMD EPYC).", "pydefect, image-charge correction: 2 s on 4 vCPUs (AMD EPYC).", "HSE06 ΔSCF core-level binding energy from a ground state and a spin-polarised core-hole run (88 atoms, 4 k-points): 37 min on 32 vCPUs (AMD EPYC).", "r²SCAN single point (22 atoms, 16 k-points): 5 s on 4 vCPUs (AMD EPYC).", "r²SCAN ΔSCF core-level binding energy from a ground state and a spin-polarised core-hole run (88 atoms, 4 k-points): 68 s on 16 vCPUs (AMD EPYC).", "Together these used 21 vCPU-hours."]}}